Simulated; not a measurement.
{"formula": "Sc5IrAu4", "space_group": "P4/mmm", "property": "relaxed structure and formation energy", "method": {"name": "r²SCAN", "program": "our DFT code", "known_error": "On alloys and other crystals with few anions or none in our tests, it missed measured formation enthalpies by 0.05 eV per atom and volumes by 1.5% on average. Its competing phases and elements may have used any of our builds. Put on one zero, their energies agreed within 0.13 meV per atom in nine of ten, but about one magnetic run in fifty ended in another state."}, "notes": ["A learned potential took the relaxation's first steps, and DFT finished it. No distortion of lower symmetry was looked for, except any that an order of spins or orbitals brings, so the crystal may be unstable against one.", "The values with spin–orbit coupling rest on a further run, with no atom moved. All the others leave it out. In our tests on six compounds, our DFT code and VASP differed by 0.01 eV per atom on average in the coupling's effect on the formation energy.", "The hull is built from a list of measured and predicted phases of these elements, in the same method. Most of those were relaxed by a learned potential and then loosely by DFT, which in a few left the potential's cell as it was.", "In our tests the cohesive energies of 22 transition metals missed by 0.4 eV per atom on average, and a compound carries its elements' errors in proportion.", "The states at the Fermi level are averaged over about 0.1 eV.", "A label such as Sc1 counts that element's sites, in the structure's order.", "The formation energy is relative to hcp Sc (ferromagnetic in r²SCAN, unlike the real metal; the moments lower that metal by about 40 meV per Sc atom), fcc Ir and fcc Au.", "Our list of phases has no other structure of this formula, so none was compared."], "values": {"formation_energy_eV_per_atom": -0.898, "energy_above_hull_meV_per_atom": 15, "cohesive_energy_eV_per_atom": 4.99, "band_gap_eV": 0.0, "states_at_fermi_level_per_eV_per_atom": 0.6, "unenhanced_sommerfeld_coefficient_mJ_per_K2_per_mol_of_atoms": 1.42, "density_g_per_cm3": 10.65, "volume_Å3_per_atom": 18.79, "magnetic_order": "none", "formation_energy_with_spin_orbit_eV_per_atom": -0.921, "band_gap_with_spin_orbit_eV": 0.0, "states_at_fermi_level_with_spin_orbit_per_eV_per_atom": 0.63, "dimensions_of_bonding": 3, "is_polar": false, "nearest_neighbours_Å": {"Sc–Ir": 2.82, "Sc–Au": 2.91}, "neighbours": {"Sc1": "8 Au at 2.91 Å and 6 Sc (4 at 3.32 and 2 at 3.48 Å)", "Sc2": "8 Au (4 at 2.92 and 4 at 2.94 Å) and 6 Sc (4 at 3.32 and 2 at 3.48 Å)", "Sc3": "4 Ir at 2.82 Å, 4 Au at 2.93 Å and 6 Sc (1 at 3.12, 4 at 3.32 and 1 at 3.48 Å)", "Ir": "8 Sc at 2.82 Å, 2 Au at 3.32 Å and 4 Ir at 3.32 Å", "Au1": "8 Sc (4 at 2.91 and 4 at 2.94 Å) and 4 Au at 3.32 Å", "Au2": "8 Sc (4 at 2.92 and 4 at 2.93 Å), 1 Ir at 3.32 Å and 4 Au at 3.32 Å"}, "lowest_mixture_of_other_formulas": [{"formula": "ScAu", "space_group": "Cmcm", "share_of_atoms": 0.75, "formation_energy_eV_per_atom": -0.86, "structure_is_by_analogy": true}, {"formula": "Sc5Ir4Au", "space_group": "P4/mmm", "share_of_atoms": 0.25, "formation_energy_eV_per_atom": -1.073, "structure_is_from": "Alexandria"}], "energy_above_that_mixture_meV_per_atom": 15}, "structure": {"cell": {"a": 3.32, "c": 17.054}, "sites": [["Sc", "1a", 0, 0, 0], ["Sc", "2g", 0, 0, 0.2042], ["Sc", "2g", 0, 0, 0.4085], ["Ir", "1d", 0.5, 0.5, 0.5], ["Au", "2h", 0.5, 0.5, 0.1005], ["Au", "2h", 0.5, 0.5, 0.3056]], "relaxed_in": "r²SCAN", "before_relaxation": {"source": "a calculated one from the Alexandria database", "space_group": "P4/mmm", "cell": {"a": 3.37, "c": 16.878}, "sites": [["Sc", "1a", 0, 0, 0], ["Sc", "2g", 0, 0, 0.2051], ["Sc", "2g", 0, 0, 0.4091], ["Ir", "1d", 0.5, 0.5, 0.5], ["Au", "2h", 0.5, 0.5, 0.1011], ["Au", "2h", 0.5, 0.5, 0.3049]]}}, "notes_on_the_results": {"notes": ["The ScAu in the mixture lies 5 meV per atom below a measured form, which is in space group Pm-3m (COD 1510291).", "No lower state came from starting with parallel or opposed spins. The first, coarse run had moments, which died in the relaxation."]}, "run_times": {"relaxation_and_ground_state": ["The learned potential PET-MAD, first guess at the structure, which DFT may not use (10 atoms): 10 s on 4 vCPUs (AMD EPYC).", "Our DFT code, r²SCAN single point, 9 runs: from 9 s (10 atoms, 162 k-points, light settings) to 33 s (20 atoms, 81 k-points, spin-polarised, light settings) on 4 vCPUs (AMD EPYC), summing to 2.4 min.", "Our DFT code, r²SCAN single point, 3 runs (20 atoms, spin-polarised, light settings): from 13 s (98 k-points) to 20 s (128 k-points) on 16 vCPUs (AMD EPYC), summing to 50 s.", "Our DFT code, r²SCAN relaxation, 2 runs (10 atoms, 256 k-points, spin-polarised, 5 steps): 19 to 22 s each on 16 vCPUs (AMD EPYC).", "Our DFT code, r²SCAN single point with band energies (10 atoms, 288 k-points, bands at 141 k-points): 15 s on 16 vCPUs (AMD EPYC).", "Our DFT code, r²SCAN single point with density of states (10 atoms, 98 k-points, 784-point k-mesh for the density of states): 20 s on 4 vCPUs (AMD EPYC).", "Our DFT code, r²SCAN+SOC single point with density of states (10 atoms, 98 k-points, 784-point k-mesh for the density of states): 21 s on 16 vCPUs (AMD EPYC).", "Together these used 45 vCPU-minutes."]}}